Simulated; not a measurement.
{"molecule": "TeI", "what": "The cross section and rate for the ionisation of tellurium monoiodide by electrons, with its polarisability, in the gas", "formula": "ITe", "about": "Each species is calculated as one molecule in vacuum, in its lowest form found. Molecules are chosen to fill series, and some have never been made.", "series": ["The ions of MI, in the gas", "The ions of TeX, in the gas", "The ions of TeIₙ, in the gas"], "method": {"structure": "The lowest form found of the neutral, a doublet, from starts that the learned potential OrbMol-v2 proposed. It was relaxed in ωB97X-D3(BJ), in PySCF.", "cross_section": "The binary-encounter-Bethe (BEB) model of Kim and Rudd (Phys. Rev. A 50, 3954), a formula with no fitted constant, on the binding and kinetic energies of Hartree–Fock orbitals from PySCF 2.15.1. Those are in def2-TZVP. The level with the largest share (92%) of the orbital that ωB97X-D3(BJ)'s ion lacks is moved to ωB97M-V's vertical ionisation energy, as is any that lies above that, and the others keep Hartree–Fock's energies, which are often too deep. The rates depend strongly on those levels, so they're rougher than the peak. It's the total over all the ions that a collision gives, but leaves out excitation followed by autoionisation. Orbitals of like energies are listed together. Atoms beyond Ne have that basis uncontracted, and SBKJC core potentials, after Huo and Kim (Chem. Phys. Lett. 319, 576). Ionisation from those cores is left out.", "on_G₀W₀'s_levels": "The same sum, on ωB97X-D3(BJ)'s orbitals in that basis, with their binding energies from PySCF's G₀W₀ (density-fitted, by analytic continuation), and with no level moved. Each estimates a band of the photoelectron spectrum, without spin–orbit coupling, though beyond about 20 eV a real band often breaks up into satellites. Levels that DFT puts deeper than 40 eV only keep DFT's energies, and are marked so. A level's make-up is Löwdin's, in the free atoms' orbitals. Each spin has levels of its own, which only roughly stand for the ion's multiplets.", "dipole_and_polarisability": "ωB97M-V without its VV10 term, in PySCF, with all electrons in x2c-TZVPPall and diffuse functions. The polarisability is the electronic part alone, from the dipole in small static fields."}, "checks_against_measurements": ["On 13 measured peak cross sections of main-group molecules (etchants, CO2 and halides of Si, Ga, Ge and Sn), BEB on Hartree–Fock's levels is off by a mean of 1.54 Å² (20.6%), and it misses the limits that were set beforehand (20% in values, 50% in their differences, and 85% of those with the right sign). Its mean signed error is -9.8%, and its largest is 3.71 Å². Its differences between related molecules are 38% off, and 10 of the 11 that are clearly not zero have the right sign. On those 13, BEB on G₀W₀'s levels is off by 22.7%, and misses the limits too. On 7 more (alcohols, oxides of nitrogen and C2H2), which are too few to judge, the two are off by 12.5% and 20.6%, or 16.1% and 19.5% with a rough value for SiMe4.", "The rates, and the cross sections away from the peak, aren't checked.", "On 240 measured photoelectron bands up to 20 eV, of 50 small closed-shell molecules with no metal (matched in order), G₀W₀ is off by a mean of 0.24 eV (1.6%) and at most 1.0 eV, which passes the limit of 3% that was set beforehand. On 58 measured first bands of closed shells, many with heavy atoms, G₀W₀ is off by a mean of 0.15 eV (1.3%) and at most 0.5 eV, which passes the limit of 3% that was set beforehand. Radicals' aren't checked.", "On 16 measured polarisabilities (of hydrides, halides, three metallocenes and OsO4), ωB97M-V is off by a mean of 0.31 Å³ (3.6%), which passes the limit of 6% that was set beforehand, as do its trends. It had no case like this one, so this counts as unchecked."], "vertical_ionisation_energy_eV": {"ωB97M-V": 8.48, "PBE0-D3(BJ)": 8.37, "r²SCAN-D4": 8.29, "B2GP-PLYP-D3(BJ)": 8.32, "CCSD(T)": 8.35}, "Hartree–Fock_orbitals_[binding_eV,kinetic_eV,electrons]": [[8.3, 12.7, 1, "moved to the ionisation energy"], [8.6, 13.0, 1], [9.6, 13.8, 1], [10.6, 12.2, 1], [11.3, 11.7, 2], [11.9, 13.1, 2], [12.0, 11.3, 1], [19.7, 10.6, 1], [21.5, 10.9, 1], [25.3, 9.1, 2]], "BEB_cross_section_Å²": {"10 eV": 0.506, "12 eV": 1.58, "15 eV": 3.86, "20 eV": 6.55, "30 eV": 9.37, "50 eV": 10.7, "70 eV": 10.3, "100 eV": 9.27, "200 eV": 6.59, "500 eV": 3.55, "1000 eV": 2.08}, "its_peak": {"eV": 51, "Å²": 10.7}, "BEB_rate_coefficient_for_Maxwellian_electrons_m³_per_s": {"kT = 2 eV": {"value": 8e-16, "with_the_methods'_highest_and_lowest_ionisation_energies": [8e-16, 8.3e-16]}, "kT = 3 eV": {"value": 5.1e-15, "with_the_methods'_highest_and_lowest_ionisation_energies": [5.1e-15, 5.2e-15]}, "kT = 5 eV": {"value": 2.6e-14, "with_the_methods'_highest_and_lowest_ionisation_energies": [2.6e-14, 2.6e-14]}, "kT = 10 eV": {"value": 1e-13, "with_the_methods'_highest_and_lowest_ionisation_energies": [1e-13, 1e-13]}}, "on_G₀W₀'s_levels": {"G₀W₀_levels_[binding_eV,kinetic_eV,electrons,make-up]": [[8.1, 12.9, 1, "76% Te 5p, 24% I 5p"], [8.4, 13.1, 1, "73% Te 5p, 27% I 5p"], [9.1, 13.7, 1, "60% Te 5p, 39% I 5p"], [10.4, 12.2, 1, "88% I 5p"], [10.8, 11.8, 2, "74% I 5p, 26% Te 5p"], [11.2, 11.6, 1, "60% I 5p, 39% Te 5p"], [11.8, 13.3, 2, "53% I 5p, 36% Te 5p"], [18.2, 10.9, 1, "71% Te 5s"], [19.1, 11.1, 1, "66% Te 5s, 26% I 5s"], [22.2, 9.2, 2, "70% I 5s, 22% Te 5s"]], "BEB_cross_section_Å²": {"10 eV": 0.69, "12 eV": 2.02, "15 eV": 4.44, "20 eV": 7.27, "30 eV": 10.3, "50 eV": 11.5, "70 eV": 11.1, "100 eV": 9.93, "200 eV": 7.01, "500 eV": 3.76, "1000 eV": 2.2}, "its_peak": {"eV": 50, "Å²": 11.5}, "BEB_rate_coefficient_for_Maxwellian_electrons_m³_per_s": {"kT = 2 eV": 9.9e-16, "kT = 3 eV": 6e-15, "kT = 5 eV": 2.9e-14, "kT = 10 eV": 1.1e-13}, "agreement": "Its first level, at 8.14 eV, is 3% below ωB97M-V's vertical ionisation energy without its spin–orbit shift. Its peak is 8% above that on Hartree–Fock's levels, and its rate at kT = 3 eV is 18% above theirs."}, "in_ωB97M-V": {"dipole_moment_D": 0.52, "mean_polarisability_Å³": 11.3}, "atoms_in_ωB97X-D3(BJ)_Å": "Te 0.000 0.000 0.000; I -0.050 -2.388 1.054", "run_times": ["ωB97X-D3(BJ) relaxations of a neutral species, with its vibrations, and its single points in four functionals and with spin–orbit coupling, and its ions at that structure, its Hartree–Fock orbitals and its dipole in small fields, in PySCF (2 atoms): 139 s on 4 vCPUs (Intel Xeon).", "ωB97X-D3(BJ) single points of a neutral and its cation, with the neutral's Hartree–Fock orbitals and G0W0 levels, in PySCF (2 atoms): 24 s on 4 vCPUs (AMD EPYC)."]}